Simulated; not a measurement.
{"formula": "Ti2Te2S", "space_group": "P2_1/m", "property": "plasma frequency and Fermi velocity", "method": {"name": "r²SCAN", "program": "The DFT code and BoltzTraP2 26.3.1", "known_error": "In our tests on 28 metals, its plasma frequencies missed the measured ones by 13% in the median and were mostly too high, most of all in the magnets Fe and FeSn, at 1.7 and 2.6 times the measured."}, "notes": ["BoltzTraP2 interpolated the bands from 4936 irreducible k-points. The sums over the Fermi surface are at 300 K, without spin–orbit coupling. The plasma frequency is Drude's, unscreened. All electrons are taken to have one mean free path λ, which isn't calculated. Correlations that make electrons heavier are left out.", "These are the figures of the magnetic order that is given, and can change much with that order.", "The remaining notes are on the crystal's structure and ground state.", "Without a U, r²SCAN can turn an insulating sulfide or selenide with moments into a metal, as r²SCAN did GaV₄S₈ in our tests, though most such metals had no gap in HSE06 either.", "r²SCAN can give a metal moments that are too large, or that the real one lacks, and can choose the wrong order."], "caution": "The crystal's structure or ground state is in some doubt; see the notes after the results.", "structure": {"cell": {"a": 6.743, "b": 3.758, "c": 9.799, "beta": 109.01}, "sites": [["Ti", "2e", 0.1403, 0.25, 0.1674], ["Ti", "2e", 0.3177, 0.25, 0.5079], ["Te", "2e", 0.7314, 0.25, 0.9875], ["Te", "2e", 0.9892, 0.25, 0.6588], ["S", "2e", 0.5055, 0.25, 0.3391]], "relaxed_in": "r²SCAN", "starting_structure": "a calculated one from the Open Quantum Materials Database"}, "values": {"plasma_frequency_eV": 1.58, "rms_fermi_velocity_1e5_m_per_s": 2.26, "resistivity_times_mean_free_path_1e-16_ohm_m2": 48.3, "lowest_plasma_frequency_eV": 0.6, "highest_plasma_frequency_eV": 2.31, "resistivity_times_mean_free_path_along_best_axis_1e-16_ohm_m2": 22.8, "resistivity_times_mean_free_path_along_worst_axis_1e-16_ohm_m2": 266, "spin_polarisation_of_current_percent": -21}, "ground_state": {"method": "r²SCAN", "program": "dft", "energy_above_hull_meV_per_atom": 47, "magnetic_order": "ferrimagnetic", "kind_of_order_is_decided_in_this_method": false}, "notes_on_the_results": {"notes": ["The plasma frequency is 2.31 eV along b, 1.33 at 2° from [101] and 0.60 at 20° from [10−1], with a root mean square of 1.58.", "The resistivity times λ is 22.8 × 10⁻¹⁶ Ω m² along b, 69.1 at 3° from [101] and 266 at 19° from [10−1], with a harmonic mean of 48.3.", "The mean plasma frequency is 0.99 eV for the majority spin and 1.23 eV for the minority spin, which add in squares. In these sums the two spins have 0.18 and 0.26 states per eV and atom, with root-mean-square velocities of 2.22 and 2.28 × 10⁵ m/s. With one relaxation time, the current's spin polarisation is 21%, in favour of the minority spin.", "The remaining notes are on the crystal's structure and ground state.", "The magnetic order is undecided, since the lowest states are too close to rank with confidence.", "Against the structure on which the magnetic orders were first compared, the lowest one's relaxation strains the crystal by up to 1.8% and shifts atoms by up to 0.09 Å."]}, "run_times": {"this_property": ["r²SCAN single point with band energies, 16 runs (10 atoms, 400 k-points, spin-polarised): from 31 s (bands at 92 k-points) to 67 s (bands at 823 k-points) on 16 vCPUs (AMD EPYC), summing to 13 min.", "BoltzTraP2, band interpolation and Boltzmann transport, 4 runs (10 atoms, 12 bands): from 3 s (92 irreducible k-points) to 16 s (1,742 irreducible k-points) on 4 vCPUs (AMD EPYC), summing to 27 s.", "BoltzTraP2, band interpolation and Boltzmann transport (10 atoms, 12 bands, 4,936 irreducible k-points): 75 s on 32 vCPUs (AMD EPYC).", "Together these used 4.2 vCPU-hours."]}}